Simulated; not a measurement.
{"formula": "MgCO3", "space_group": "R-3c", "property": "point defect", "of": {"defect": "Li on Mg's site"}, "method": {"name": "DD-RSH-CAM supercell at one k-point, with the atoms held where r²SCAN left them after a search in PBEsol, and corrected for its size", "program": "VASP 6.6.1, with our DFT code for the band gap and the permittivities, and pydefect 0.10.1 for the correction", "known_error": "Four deep acceptors' levels were 0.4 to 1.2 eV deeper than measured."}, "notes": ["Charges from +3 to −1 were calculated, in a supercell of 110 atoms whose images lie 10.3 Å apart. There, at one mean-value k-point, away from Γ, VASP relaxed 16 defect structures with PBEsol, and then, with r²SCAN, the best at each charge that the defect held. A relaxation stops, often at its first step in the second functional, once it is predicted to gain under 4 meV more in the first or 8 meV in the second, and that gain is counted. One that runs out of steps may have up to 50 meV left. The size correction (after Kumagai and Oba) uses a static permittivity of 5.5 to 7.1 by axis.", "Only the nearest neighbours are listed, so longer bonds may be left out.", "In our tests on nine oxides of Zn, Cd or main-group metals, DD-RSH-CAM's gap was always wider than the measured one, by 0.7 eV on average. So this gap may be too wide, and levels may lie nearer one edge or both than is given.", "The remaining notes are on the crystal's structure and ground state.", "The gap in r²SCAN is typically 20 to 30% too narrow, by our tests."], "caution": "Some of these results are doubtful; see the notes after them.", "structure": {"cell": {"a": 4.636, "c": 14.949}, "sites": [["Mg", "6b", 0, 0, 0], ["C", "6a", 0, 0, 0.25], ["O", "18e", 0.277, 0, 0.25]], "relaxed_in": "r²SCAN", "starting_structure": "a measured one from the Crystallography Open Database"}, "values": {"host_band_gap_eV": 10.14, "stable_charges": [0, -1], "further_charges_may_be_stable": true, "transition_levels": [{"charges": "0/-1", "above_valence_band_eV": 2.68, "below_conduction_band_eV": 7.46}]}, "ground_state": {"method": "r²SCAN", "program": "our DFT code", "energy_above_hull_meV_per_atom": 0, "magnetic_order": "none"}, "notes_on_the_results": {"notes": ["VASP then ran DD-RSH-CAM on three of the defect's structures and on the perfect cell, with the atoms held. Those are the states that were stable in r²SCAN or might become so, and the hybrid hasn't tested any other charge. The valence-band top is the perfect cell's highest level, moved by r²SCAN's step from its k-point to the true top, and the gap of 10.1 eV is DD-RSH-CAM's by our DFT code. DD-RSH-CAM's share of exact exchange falls from 100% at short range to 38% at long range, which is the inverse of the crystal's electronic permittivity, and is half way between at 0.3 Å.", "As the Fermi level rises through the gap, the defect's charge goes from 0 to −1. (0/−1) lies 2.68 eV above the valence-band top and 7.46 eV below the conduction-band bottom. No positive state was found to be stable in the gap (but no starting structure put a second hole into the first one's distortion).", "Counting from the valence-band top, the study from r²SCAN's energies, in HSE06's gap of 7.2 eV, has (0/−1) at 1.87 eV. That puts (0/−1) 5.30 eV below HSE06's conduction-band bottom. That study's energy at a charge of 0 isn't plain r²SCAN's, whose self-interaction tends to spread a carrier. The trapped hole's energy is taken from its orbital, as calculated in the same structure without that carrier.", "At a charge of −1, it has 6 O at 2.13 to 2.17 Å, where Mg had 6 O at 2.10 Å. At a charge of 0, with one unpaired electron and 74% of the atoms' spin on one O, it has 5 O at 1.96 to 2.25 Å, where Mg had 6 O at 2.10 Å (of which 1 O is now 2.48 Å away), and lies 0.3 Å off the site.", "At a charge of 0, DD-RSH-CAM leaves a force of 2.8 eV/Å, net of any in the perfect cell, on an atom, so that state might gain up to some tenths of an eV by relaxing. With self-interaction taken out, the study in r²SCAN traps a hole 1.87 eV from the valence-band top, at a charge of 0. Methods can differ by half an eV or more on such a carrier, even on one structure.", "The remaining notes are on the crystal's structure and ground state.", "Learned potentials relaxed some other structures of this formula and put them higher, and DFT didn't calculate them, so one may still be lower."]}, "run_times": {"this_property": ["Our DFT code, r²SCAN DFPT permittivity and Born charges with their ground state (10 atoms, 100 k-points, further k-points of its own for the field's response): 10 s on 4 vCPUs (AMD EPYC).", "Our DFT code, RPA@r²SCAN dielectric matrix at one q-point with its ground state (10 atoms, 9 k-points, 833 empty bands, 150 eV screening cutoff): 8 s on 4 vCPUs (AMD EPYC).", "Our DFT code, DD-RSH-CAM single point (10 atoms, 4×4×4 k-mesh): 11 s on 16 vCPUs (AMD EPYC).", "Our DFT code, DD-RSH-CAM's screened stand-in single point with band energies (10 atoms, 4×4×4 k-mesh, bands at 4 k-points): 21 s on 16 vCPUs (AMD EPYC).", "Our DFT code, r²SCAN single point (10 atoms, 100 k-points): 6 s on 4 vCPUs (AMD EPYC).", "Our DFT code, HSE06 single point with band energies (10 atoms, 4×4×4 k-mesh, bands at 4 k-points): 15 s on 16 vCPUs (AMD EPYC).", "Our DFT code, r²SCAN single point with band energies (10 atoms, 200 k-points, bands at 4 k-points): 4 s on 4 vCPUs (AMD EPYC).", "Our DFT code, r²SCAN DFPT Γ-point phonons, permittivity and Born charges with their ground state (10 atoms, 100 k-points, further k-points of its own for the field's response): 9 s on 16 vCPUs (AMD EPYC).", "pydefect, finite-size charge corrections, 24 runs: 2 to 5 s each on 4 vCPUs (AMD EPYC), summing to 70 s.", "Its runs, timed or not, include those on the perfect crystal, and the semilocal search for the defect's structures."]}}